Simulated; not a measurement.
{"formula": "C19H13BF2N2O2", "space_group": "Cc", "property": "Bader charges", "method": {"name": "r²SCAN+rVV10, with Bader's analysis of the density", "program": "our DFT code", "known_error": "In our tests on over 100 crystals, our DFT code's and VASP's mean charges of an element differed by 0.01 e in the median, and by about 0.3 e at most, in perchlorates, where our DFT code's match a calculation with all the electrons."}, "notes": ["Sites are numbered by element in the order of the structure's list, and are given only where an element's atoms differ by 0.05 e or more.", "A Bader charge is not an oxidation state: in a salt it's usually smaller, and in an alloy it also counts how the atoms share the space.", "Our own script averages the atoms' charges, and gives any maximum of the density on a bond between two like atoms of a non-metal or metalloid to those atoms."], "caution": "The crystal's structure or ground state is in some doubt; see the notes after the results.", "structure": {"cell": {"a": 12.396, "b": 16.117, "c": 7.674, "beta": 99.44}, "sites": [["C", "4a", 0, 0.0029, 0], ["C", "4a", 0.0111, 0.1443, 0.4676], ["C", "4a", 0.0113, 0.4891, 0.8647], ["C", "4a", 0.0222, 0.3806, 0.254], ["C", "4a", 0.0772, 0.4571, 0.2871], ["C", "4a", 0.1031, 0.0118, 0.9498], ["C", "4a", 0.113, 0.1377, 0.4168], ["C", "4a", 0.1477, 0.0924, 0.9178], ["C", "4a", 0.1607, 0.0599, 0.4135], ["C", "4a", 0.1737, 0.3304, 0.6531], ["C", "4a", 0.2574, 0.0947, 0.9026], ["C", "4a", 0.2621, 0.3378, 0.5617], ["C", "4a", 0.2868, 0.2274, 0.7422], ["C", "4a", 0.3204, 0.0159, 0.9493], ["C", "4a", 0.3202, 0.1509, 0.82], ["C", "4a", 0.3339, 0.2735, 0.6183], ["C", "4a", 0.3458, 0.4156, 0.0749], ["C", "4a", 0.4221, 0.1104, 0.8102], ["C", "4a", 0.4536, 0.4254, 0.0129], ["H", "4a", 0.0229, 0.4254, 0.9064], ["H", "4a", 0.0532, 0.3264, 0.1968], ["H", "4a", 0.1019, 0.3688, 0.6466], ["H", "4a", 0.1565, 0.4725, 0.2558], ["H", "4a", 0.1576, 0.1918, 0.3842], ["H", "4a", 0.2704, 0.384, 0.4632], ["H", "4a", 0.2802, 0.4022, 0.9645], ["H", "4a", 0.3245, 0.4722, 0.1398], ["H", "4a", 0.3385, 0.0044, 0.0915], ["H", "4a", 0.3477, 0.3638, 0.167], ["H", "4a", 0.4082, 0.2581, 0.5693], ["H", "4a", 0.4582, 0.4415, 0.5325], ["H", "4a", 0.476, 0.2946, 0.9774], ["B", "4a", 0.1164, 0.2428, 0.9024], ["O", "4a", 0.08, 0.1548, 0.8939], ["O", "4a", 0.263, 0.055, 0.3688], ["N", "4a", 0.188, 0.2641, 0.7612], ["N", "4a", 0.4184, 0.0309, 0.8781], ["F", "4a", 0.0219, 0.2901, 0.8694], ["F", "4a", 0.1751, 0.258, 0.0698]], "relaxed_in": "r²SCAN+rVV10", "starting_structure": "a measured one from the Crystallography Open Database"}, "values": {"mean_charges_e": {"C": 0.19, "H": 0.08, "B": 2.45, "O": -1.23, "N": -1.44, "F": -0.86}, "charges_of_unlike_sites_e": {"C1": -0.02, "C2": -0.03, "C3": 0.39, "C4": -0.01, "C5": -0.02, "C6": 0.0, "C7": 0.01, "C8": 0.73, "C9": 0.48, "C10": 0.45, "C11": 0.0, "C12": -0.03, "C13": 0.43, "C14": 0.88, "C15": 0.02, "C16": -0.04, "C17": -0.01, "C18": 0.33, "C19": 0.02, "H1": 0.16, "H2": 0.13, "H3": 0.11, "H4": 0.07, "H5": 0.1, "H6": 0.07, "H7": 0.03, "H8": 0.01, "H9": 0.09, "H10": 0.05, "H11": 0.11, "H12": 0.07, "H13": 0.06, "O1": -1.34, "O2": -1.12, "N1": -1.54, "N2": -1.35}, "mean_basin_volumes_Å3": {"C": 10.2, "H": 6.6, "B": 1.1, "O": 14.7, "N": 11.2, "F": 16.4}}, "ground_state": {"method": "r²SCAN+rVV10", "program": "our DFT code", "energy_above_hull_meV_per_atom": 242, "magnetic_order": "none"}, "notes_on_the_results": {"notes": ["The basins leave out 3% of the cell, where the density is under 0.001 electrons per bohr³.", "The remaining notes are on the crystal's structure and ground state.", "In our tests on crystals of molecules, so narrow a gap in r²SCAN+rVV10 was typically 25 to 40% narrower than HSE06's, which may itself be too narrow."]}, "run_times": {"this_property": ["Our DFT code, r²SCAN+rVV10 single point with Bader charges (78 atoms, 54 k-points): 86 s on 16 vCPUs (Intel Xeon)."]}}